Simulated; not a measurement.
{"formula": "Sr2YCu2CoO7", "space_group": "Fmmm", "property": "relaxed structure and formation energy", "method": {"name": "r²SCAN+U (U = 2.3 eV on Co)", "program": "dft", "known_error": "On oxides and halides with a U in our tests, it missed measured formation enthalpies by 0.03 eV per atom and volumes by 1% on average. Its competing phases and elements may have used any of our builds. Put on one zero, their energies agreed within 0.13 meV per atom in nine of ten, but about one magnetic run in fifty ended in another state."}, "notes": ["A learned potential took the relaxation's first steps, and DFT finished it. No distortion of lower symmetry was looked for, except any that an order of spins or orbitals brings, so the crystal may be unstable against one.", "The hull is built from a list of measured and predicted phases of these elements, in the same method. Most of those were relaxed by a learned potential and then loosely by DFT, which in a few left the potential's cell as it was.", "The energies of the metals with a U, and of O₂, F₂ and Cl₂, each have a shift that is fitted to measured formation enthalpies.", "A label such as O1 counts that element's sites, in the structure's order.", "r²SCAN binds monovalent Cu in oxides too weakly against divalent Cu and the metal, by about 0.1 eV for each Cu atom in our test against measurement. So it makes Cu₂O unstable against CuO and Cu, though the real one is stable.", "r²SCAN+U can choose the wrong magnetic order, or give one to a crystal that really has none."], "caution": "Some of these results are doubtful; see the notes after them.", "values": {"formation_energy_eV_per_atom": -2.238, "energy_above_hull_meV_per_atom": 13, "band_gap_eV": 0.47, "gap_is_direct": false, "least_direct_gap_eV": 0.84, "density_g_per_cm3": 5.57, "volume_Å3_per_atom": 12.9, "magnetic_order": "ferrimagnetic", "kind_of_order_is_decided_in_this_method": true, "net_moment_μB_per_formula_unit": 4.0, "dimensions_of_bonding": 3, "is_polar": false, "nearest_neighbours_Å": {"Co–O": 1.82, "Cu–O": 1.91, "Sr–O": 2.37, "Y–O": 2.38}, "neighbours": {"Sr": "9 O at 2.37 to 2.91 Å", "Y": "8 O (2 at 2.38, 4 at 2.40 and 2 at 2.41 Å) [YO₈ cube]", "Cu": "5 O (4 at 1.91 to 1.93 and 1 at 2.38 Å) [CuO₅ square pyramid]", "Co": "4 O (2 at 1.82 and 2 at 1.96 Å) [CoO₄, with angles of 85, 104 and 142°]", "O1": "2 Co at 1.96 Å (95° apart) and 2 Sr at 2.37 Å", "O2, O3 and O4": "2 Cu at 1.91 to 1.93 Å (167 to 170° apart), 2 Y at 2.38 to 2.41 Å and 2 Sr at 2.75 to 2.82 Å", "O5": "1 Co at 1.82 Å, 1 Cu at 2.38 Å and 4 Sr (2 at 2.62 and 2 at 2.91 Å)"}, "shortest_distances_of_other_pairs_Å": {"Co–Co": 2.89, "Y–Cu": 3.16, "Sr–Cu": 3.22, "Cu–Cu": 3.26, "Sr–Co": 3.35, "Sr–Y": 3.46, "Sr–Sr": 3.68, "Y–Y": 3.81}, "lowest_mixture_of_other_formulas": [{"formula": "SrCuO2", "space_group": "Cmcm", "share_of_atoms": 0.527, "formation_energy_eV_per_atom": -2.015, "structure_is_from": "the Materials Project"}, {"formula": "Y2O3", "space_group": "Ia-3", "share_of_atoms": 0.165, "formation_energy_eV_per_atom": -3.96, "structure_is_from": "the Materials Project"}, {"formula": "SrCo2O4", "space_group": "Pmmn", "share_of_atoms": 0.154, "formation_energy_eV_per_atom": -1.83, "structure_is_by_analogy": true}, {"formula": "Co3O4", "space_group": "Fd-3m", "share_of_atoms": 0.077, "formation_energy_eV_per_atom": -1.309, "structure_is_from": "the Materials Project"}, {"formula": "YCu2O4", "space_group": "C2/c", "share_of_atoms": 0.077, "formation_energy_eV_per_atom": -1.995, "structure_is_from": "the Materials Project"}], "energy_above_that_mixture_meV_per_atom": 13}, "measured": ["Measured on Sr2YCoCu2O7 (Ima2): volume 12.93 Å³/atom (diffraction)."], "structure": {"cell": {"a": 7.628, "b": 7.671, "c": 22.924}, "sites": [["Sr", "16m", 0, 0.2399, 0.0992], ["Y", "8c", 0, 0.25, 0.25], ["Cu", "16n", 0.2494, 0, 0.3212], ["Co", "8g", 0.3104, 0, 0], ["O", "8h", 0, 0.3276, 0], ["O", "8i", 0, 0, 0.1883], ["O", "8i", 0, 0, 0.314], ["O", "16j", 0.25, 0.25, 0.1867], ["O", "16n", 0.2329, 0, 0.075]], "relaxed_in": "r²SCAN+U (U = 2.3 eV on Co)", "before_relaxation": {"source": "a calculated one from the Alexandria database", "space_group": "Fmmm", "cell": {"a": 7.679, "b": 7.768, "c": 23.211}, "sites": [["Sr", "16m", 0, 0.2381, 0.0982], ["Y", "8c", 0, 0.25, 0.25], ["Cu", "16n", 0.2493, 0, 0.3219], ["Co", "8g", 0.3109, 0, 0], ["O", "8h", 0, 0.3289, 0], ["O", "8i", 0, 0, 0.189], ["O", "8i", 0, 0, 0.3131], ["O", "16j", 0.25, 0.25, 0.1863], ["O", "16n", 0.2299, 0, 0.0739]]}}, "notes_on_the_results": {"notes": ["Through its 9 O, Sr shares faces with 4 Sr, 1 Y and 4 Cu, edges with 2 Co, and corners with 5 Sr, 4 Y and 2 Co. Through its 8 O, Y shares faces with 2 Sr, edges with 4 Y and 8 Cu, and corners with 8 Sr. Through its 5 O, Cu shares faces with 4 Sr, edges with 4 Y, and corners with 4 Cu (Cu–O–Cu 167 to 170°) and 1 Co. Through its 4 O, Co shares edges with 4 Sr and 1 Co, and corners with 4 Sr and 2 Cu.", "The formation energy is relative to fcc Sr (ferromagnetic in r²SCAN, unlike the real metal; the moments lower that metal by about 8 meV per Sr atom), hcp Y (ferromagnetic in r²SCAN, unlike the real metal; the moments lower that metal by about 40 meV per Y atom), fcc Cu, Co's fitted energy and O₂'s fitted energy.", "Another structure of this formula, one from the Materials Project in space group Ima2, lies 3 meV per atom below the crystal, which counts as a tie, and has nearly the same volume.", "Occupations of the d shells' natural orbitals, out of 1 for each spin, with U = 2.3 eV on Co: Co, majority 1.00 × 2, 0.99 × 2, 0.98 and minority 0.99, 0.37, 0.28, 0.21, 0.19.", "The electrons with a U may settle in several states, and this is the lowest that a search found in this cell.", "The band gap is indirect, from the zone-boundary point k = (0.5, 0.5, 0.5) to the zone-boundary point k = (1, 0, 0). Both edges of the gap belong to the minority spin. The least direct gap within one spin lies at the zone-boundary point k = (0, 1, 0). Here k is in the reciprocal axes of the conventional cell.", "The crystal has moments on Cu, which has no U, and in our tests on such compounds the gap in r²SCAN+U was typically a third of HSE06's."]}, "run_times": {"relaxation_and_ground_state": ["The learned potential PET-OMat, first guess at the structure, which DFT may not use (26 atoms): 11 s on 4 vCPUs (AMD EPYC).", "r²SCAN+U single point, 6 runs (26 atoms): from 25 s to 34 s (both of those: 25 k-points, spin-polarised, light settings) on 4 vCPUs (AMD EPYC), summing to 3.0 min.", "r²SCAN+U single point, 26 runs (spin-polarised): from 10 s (26 atoms, 64 k-points, light settings) to 47 s (52 atoms, 32 k-points, light settings) on 16 vCPUs (AMD EPYC), summing to 12 min.", "r²SCAN+U search for the lowest filling of the orbitals, 2 runs (26 atoms, 9 k-points, spin-polarised, light settings): 30 to 33 s each on 4 vCPUs (AMD EPYC).", "r²SCAN+U relaxation, 3 runs (26 atoms, 135 k-points, spin-polarised): from 61 s (7 steps) to 75 s (6 steps) on 16 vCPUs (AMD EPYC), summing to 3.4 min.", "r²SCAN+U single point, 4 runs (26 atoms, 64 k-points, spin-polarised, light settings): 35 to 77 s each on 16 vCPUs (AMD EPYC), summing to 3.5 min.", "r²SCAN+U single point with band energies, 2 runs (26 atoms, 135 k-points, spin-polarised): 48 s (bands at 19 k-points) and 66 s (bands at 81 k-points) on 16 vCPUs (AMD EPYC).", "Together these used 5.8 vCPU-hours."]}}